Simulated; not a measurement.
{"formula": "Na3O(OH)", "space_group": "Ima2", "property": "refractive index and optical absorption", "method": {"name": "r²SCAN by independent particles, moved to HSE06's gap, without excitons, local fields, phonons or spin–orbit coupling", "program": "dft", "known_error": "In our tests on 54 crystals with direct gaps over 1.2 eV, it missed the refractive index measured below the gap by 3% on average, while Abbe numbers were about a quarter too high, and absorption near the edge was often only half the measured."}, "notes": ["The onsets share the error of HSE06's gap. In our tests on 150 semiconductors to which it gave 1 to 4 eV, HSE06 missed the measured gap by 0.3 eV on average, and was up to about 1 eV too narrow in ionic ones.", "The remaining notes are on the crystal's structure and ground state.", "The gap in r²SCAN is typically 20 to 30% too narrow, by our tests."], "values": {"refractive_index_at_long_wavelengths": 1.58, "electronic_permittivity": 2.49, "refractive_index_at_589_nm": 1.65, "refractive_index_at_589_nm_by_polarisation": {"along a": 1.62, "along b": 1.66, "along c": 1.66}, "birefringence_at_long_wavelengths": 0.036, "birefringence_at_589_nm": 0.04, "abbe_number": 7.9, "onset_of_direct_absorption_at_1_per_μm_eV": 2.82, "onset_above_band_gap_eV": 0.07, "onset_of_direct_absorption_at_10_per_μm_eV": 3.47, "direct_absorption_at_589_nm_per_μm": 0, "efficiency_of_an_ideal_solar_cell_0.5_μm_thick_by_direct_absorption_percent": 6.5}, "structure": {"cell": {"a": 5.825, "b": 5.538, "c": 10.281}, "sites": [["Na", "4a", 0, 0, 0], ["Na", "4a", 0, 0, 0.2632], ["Na", "4a", 0, 0, 0.5617], ["O", "4b", 0.25, 0.2115, 0.1288], ["O", "4b", 0.25, 0.7192, 0.9018], ["H", "4b", 0.25, 0.6637, 0.3318]], "relaxed_in": "r²SCAN", "starting_structure": "a calculated one from the Alexandria database"}, "ground_state": {"method": "r²SCAN", "program": "dft", "energy_above_hull_meV_per_atom": 60, "magnetic_order": "none"}, "notes_on_the_results": {"notes": ["Every transition is moved up by 0.89 eV, which makes the least direct gap 2.80 eV, as in HSE06. The band gap in HSE06 is 2.75 eV, and without phonons nothing is absorbed between the two.", "The transition across r²SCAN's least direct gap, at Γ, is allowed: its Kane energy 2|p|²/m is 1.47 eV, as a mean over polarisations (2.1 along a, 2.3 along b and 0.00 along c). That is summed over the 2 transitions within about 0.03 eV of the lowest.", "Some polarisation reaches 1 per μm at 2.81 eV, and at 3.03 eV all of them do, a spread of 0.22 eV. By axis, it is first reached at 2.81 eV along a, 2.82 eV along b and 3.03 eV along c.", "Up to 10 eV, the mean ε₂, smoothed by 0.1 eV, has peaks of 1.3 at 4.8 eV, 1.8 at 7.1 eV and 1.2 at 9.5 eV.", "Sunlight (AM1.5G) offers 3.5 mA/cm² above the band gap of 2.75 eV, of which a film 500 nm thick on a mirror, with no reflection at its front, absorbs 2.9. With only the radiative loss of a perfect absorber with that gap, a film's efficiency would be 6.5%."]}, "run_times": {"this_property": ["HSE06 single point with band energies (12 atoms, 4×4×4 k-mesh, bands at 1 k-point): 9 s on 16 vCPUs (AMD EPYC).", "r²SCAN single point with independent-particle optics (12 atoms, 5×5×5 k-mesh, 77 bands, k·p interpolation between the k-points): 46 s on 4 vCPUs (Intel Xeon).", "r²SCAN single point with independent-particle optics (12 atoms, 5×5×5 k-mesh, 1 k-point for the optics, 18 empty bands): 21 s on 4 vCPUs (Intel Xeon).", "Together these used 6.9 vCPU-minutes."]}}